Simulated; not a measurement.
{"formula": "HgVBr3", "space_group": "P-1", "property": "band gap", "method": {"name": "HSE06, without phonons or spin–orbit coupling", "program": "dft", "known_error": "In our tests on 44 magnetic insulators of 3d metals, HSE06 missed the measured gap, mostly an edge of absorption, by 0.7 eV on average, and was usually too wide."}, "notes": ["HSE06 can hold up moments and open a false gap in a compound that is really a metal, as many with one d electron or a mixed valence are.", "HSE06 with spin–orbit coupling isn't set up here for magnets.", "Spin–orbit coupling, which is left out, may change this gap.", "The remaining notes are on the crystal's structure and ground state.", "r²SCAN+U+rVV10 can choose the wrong magnetic order, or give one to a crystal that really has none.", "With a U, an order of the d orbitals can distort a crystal far more than it really does."], "caution": "The crystal's structure or ground state is in some doubt; see the notes after the results.", "structure": {"cell": {"a": 6.337, "b": 6.349, "c": 9.579, "alpha": 89.29, "beta": 71.5, "gamma": 61.11}, "sites": [["Hg", "2i", 0.1752, 0.1516, 0.4918], ["V", "2i", 0.1699, 0.6705, 0.0005], ["Br", "2i", 0.0423, 0.4013, 0.1655], ["Br", "2i", 0.2546, 0.9487, 0.8359], ["Br", "2i", 0.3948, 0.696, 0.1657]], "relaxed_in": "r²SCAN+U+rVV10 (U = 1 eV on V)", "starting_structure": "a calculated one from the Alexandria database"}, "values": {"band_gap_eV": 0.34, "gap_type": "direct", "valence_top_at": "Γ", "conduction_bottom_at": "Γ", "least_direct_gap_eV": 0.34, "band_gap_with_spin_orbit_eV": null, "sizes_of_the_largest_moments_within_atomic_spheres_μB": {"V": 1.84}}, "ground_state": {"method": "r²SCAN+U+rVV10", "program": "dft", "energy_above_hull_meV_per_atom": 169, "band_gap_eV": 0.0, "band_gap_with_spin_orbit_eV": 0.0, "magnetic_order": "ferromagnetic", "kind_of_order_is_decided_in_this_method": false}, "notes_on_the_results": {"notes": ["Both edges belong to the majority spin.", "The remaining notes are on the crystal's structure and ground state.", "The crystal's relaxation began in space group R-3 with 10 atoms in the primitive cell, and didn't keep that symmetry.", "The magnetic order is undecided, since the lowest states are too close to rank with confidence.", "The crystal comes out as a metal with its U, which suits insulators: a U favours moments, and an order of charges or orbitals that would open a gap can be missed."]}, "run_times": {"this_property": ["HSE06 single point with band energies, 3 runs (10 atoms, 60 k-points, spin-polarised): from 49 s (bands at 9 k-points) to 2.0 min (bands at 7 k-points) on 32 vCPUs (Intel Xeon), summing to 4.5 min.", "PBEsol+U single point, 2 runs (10 atoms, 12 k-points, spin-polarised): 13 to 17 s each on 4 vCPUs (Intel Xeon).", "PBEsol+U search for the lowest filling of the orbitals (10 atoms, 12 k-points, spin-polarised, light settings): 2.2 min on 4 vCPUs (Intel Xeon).", "Together these used 2.6 vCPU-hours."]}}